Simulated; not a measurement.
{"formula": "Ba2YGeS5", "space_group": "Cmc2_1", "property": "Seebeck coefficient against doping and temperature", "of": {"carriers": "holes"}, "method": {"name": "Boltzmann equation at a constant relaxation time, on HSE06's bands with spin–orbit coupling, as our own script fitted them to its levels and r²SCAN's", "program": "The DFT code and BoltzTraP2 26.3.1", "known_error": "In our tests on five undoped semimetals at 300 K, it had the wrong sign in two, and missed the measured coefficients by 8 to 79 μV/K, while it gave another, Fe₂VAl, a false gap of about 1 eV. In later tests with the DFT code on ScAs and WSi₂, whose bands overlap by over 1 eV, it had the right signs, and missed their small coefficients by up to 7 μV/K. Our only test on a doped crystal whose bands overlap by over 0.1 eV in r²SCAN was Cu₃SbSe₄, which is really a semiconductor, and there it missed measured coefficients by up to 370 μV/K."}, "notes": ["Each mass is that of one parabolic band with as many holes and the same conductivity or Seebeck coefficient. Those are of the holes alone, and count the undoped crystal's own among them. The Seebeck mass is null where no such band was found.", "While one sign of carrier conducts, the coefficient depends on how the relaxation time changes with energy, and not on its length. The second set of values has scattering in proportion to the density of states, which in doped crystals missed measurements by more, nearly always falling short, and sometimes had the wrong sign. Among undoped semimetals it had the measured sign in CoSi, NbP, NbAs, TaAs and ScAs, but on r²SCAN's bands not in Fe₂VAl.", "Doping only moves the Fermi level in the static crystal's bands, which is crude at 10²¹ per cm³. Phonon drag and polarons are left out, and whether the crystal can be so doped or so heated isn't calculated."], "caution": "Some of these results are doubtful; see the notes after them.", "structure": {"cell": {"a": 4.294, "b": 17.641, "c": 12.523}, "sites": [["Ba", "4a", 0, 0.1187, 0], ["Ba", "4a", 0, 0.1277, 0.3574], ["Y", "4a", 0, 0.2023, 0.6596], ["Ge", "4a", 0, 0.4472, 0.2509], ["S", "4a", 0, 0.04, 0.6753], ["S", "4a", 0, 0.2997, 0.0229], ["S", "4a", 0, 0.319, 0.309], ["S", "4a", 0, 0.3495, 0.6774], ["S", "4a", 0, 0.4983, 0.9129]], "relaxed_in": "r²SCAN+rVV10", "starting_structure": "a calculated one from the Alexandria database"}, "values": {"net_doping_per_cm3": [1e+18, 1e+19, 1e+20, 1e+21], "seebeck_coefficient_microvolt_per_K": {"300 K": [-7, -5, -3, -1], "600 K": [0, 0, -1, -3], "900 K": [0, -1, -1, -5]}, "seebeck_coefficient_with_scattering_by_density_of_states_microvolt_per_K": {"300 K": [-1, -1, -1, -3], "600 K": [0, -1, -1, -6], "900 K": [1, 1, -1, -9]}, "seebeck_coefficient_by_axis_microvolt_per_K": {"a": {"300 K": [-7, -5, -3, -1], "600 K": [0, 0, -1, -3], "900 K": [0, 0, -1, -5]}, "b": {"300 K": [-4, -3, -2, 7], "600 K": [-8, -7, -2, 14], "900 K": [-47, -44, -21, 21]}, "c": {"300 K": [5, 6, 9, 6], "600 K": [8, 9, 15, 18], "900 K": [-58, -52, -10, 28]}}, "conductivity_over_relaxation_time_1e18_per_ohm_m_s": {"300 K": [120, 120, 130, 120], "600 K": [130, 130, 130, 120], "900 K": [130, 130, 120, 120]}, "conductivity_over_relaxation_time_by_axis_1e18_per_ohm_m_s": {"a": {"300 K": [370, 370, 390, 360], "600 K": [380, 380, 370, 350], "900 K": [380, 380, 370, 350]}, "b": {"300 K": [0.15, 0.15, 0.15, 0.21], "600 K": [0.15, 0.15, 0.15, 0.21], "900 K": [0.17, 0.17, 0.16, 0.21]}, "c": {"300 K": [0.31, 0.31, 0.34, 0.78], "600 K": [0.31, 0.31, 0.34, 0.77], "900 K": [0.36, 0.36, 0.36, 0.78]}}, "undoped_seebeck_coefficient_microvolt_per_K": {"300 K": -7, "600 K": 0, "900 K": 0}, "undoped_seebeck_coefficient_with_scattering_by_density_of_states_microvolt_per_K": {"300 K": -1, "600 K": 0, "900 K": 1}, "undoped_seebeck_coefficient_by_axis_microvolt_per_K": {"a": {"300 K": -7, "600 K": 0, "900 K": 0}, "b": {"300 K": -4, "600 K": -8, "900 K": -47}, "c": {"300 K": 6, "600 K": 8, "900 K": -58}}, "undoped_conductivity_over_relaxation_time_1e18_per_ohm_m_s": {"300 K": 120, "600 K": 130, "900 K": 130}, "undoped_conductivity_over_relaxation_time_by_axis_1e18_per_ohm_m_s": {"a": {"300 K": 370, "600 K": 380, "900 K": 380}, "b": {"300 K": 0.15, "600 K": 0.15, "900 K": 0.17}, "c": {"300 K": 0.31, "600 K": 0.31, "900 K": 0.36}}, "undoped_carriers_of_each_sign_per_cm3": {"300 K": 2e+21, "600 K": 2e+21, "900 K": 2.1e+21}, "fermi_level_below_the_valence_band_top_eV": {"300 K": [1.64, 1.65, 1.72, 2.38], "600 K": [1.64, 1.65, 1.72, 2.38], "900 K": [1.64, 1.65, 1.72, 2.38]}, "conductivity_mass_in_electron_masses": {"300 K": [0.91, 0.94, 0.86, 1.1], "600 K": [0.88, 0.89, 0.91, 1.2], "900 K": [0.88, 0.89, 0.91, 1.2]}, "seebeck_mass_in_electron_masses": {"300 K": [null, null, null, null], "600 K": [null, null, null, null], "900 K": [null, null, null, null]}, "highest_power_factor_over_relaxation_time_1e10_W_per_m_K2_s": {"300 K": 0.83}, "doping_at_that_power_factor_per_cm3": {"300 K": 3e+20}, "seebeck_coefficient_at_that_power_factor_microvolt_per_K": {"300 K": 8}, "overlap_of_these_bands_eV": 3.6}, "ground_state": {"method": "r²SCAN+rVV10", "program": "dft", "energy_above_hull_meV_per_atom": 71, "magnetic_order": "none"}, "notes_on_the_results": {"notes": ["The bands are r²SCAN's, corrected by a fit to HSE06's own levels at 48 k-points. Near the edges the fit misses a point that is left out of it by about 19 meV, on average.", "The bands have an overlap of 3.60 eV, against an overlap of 3.14 eV in r²SCAN with spin–orbit coupling. A narrow gap or an overlap can change much with the method, and these results with it. HSE06 was made self-consistent on a thin k-mesh, which can widen a narrow gap by about 0.05 eV.", "Within 0.3 eV of their top, the valence bands have maxima at a point near k = (0.46, 0.01, 0.5) (2 valleys). Here k is in the reciprocal axes of the conventional cell. Near the conduction band's bottom the fit misses one of HSE06's own levels by 37 meV. Valleys with a barrier of under 15 meV between them count as one.", "BoltzTraP2 interpolated the bands from 685 k-points that symmetry leaves distinct, and misses further points in and around the overlap by about 3 meV.", "If the real crystal has a gap, even HSE06 may leave it too narrow or closed, since the structure was relaxed without one, which can move the bonds that set it.", "The undoped crystal's own electrons and holes change the coefficient by 10 μV/K or more up to 10²¹ per cm³ at 300 K, up to 10²¹ at 600 K and up to 10²¹ at 900 K, and the second set's often at heavier doping and lower temperature too. Those values, of which some even have their sign reversed, hang on the overlap, and on giving electrons and holes the same relaxation time.", "The undoped values hang on the overlap, and the coefficient above all on the assumption that electrons and holes have the same relaxation time.", "The values without an axis are for grains of all orientations side by side. It can conduct under 5% as well along b and along c as it does at best, so the coefficient there is of little use, and a few carriers of the other sign can set it.", "The highest power factor is sought among the dopings of 10¹⁷ to 10²¹ per cm³ that give the coefficient the carriers' own sign, and leave the Fermi level within 0.5 eV of the overlap. At 600 and 900 K there is no such doping. At 300 K its coefficient is under 100 μV/K in size, so the carriers' own conduction of heat would leave a poor thermoelectric."]}, "run_times": {"this_property": ["r²SCAN single point (18 atoms, 24 k-points): 29 s on 4 vCPUs (Intel Xeon).", "r²SCAN single point (18 atoms, 180 k-points): 30 s on 16 vCPUs (Intel Xeon).", "r²SCAN single point with band energies (18 atoms, 120 k-points, bands at 118 k-points): 25 s on 16 vCPUs (AMD EPYC).", "r²SCAN+SOC single point with band energies, 13 runs (18 atoms, 120 k-points): from 37 s (bands at 21 k-points) to 3.5 min (bands at 68 k-points) on 16 vCPUs, summing to 24 min.", "Gaussian-process model of a hybrid's correction to the bands, 4 runs: 2 to 3 s each on 4 vCPUs (AMD EPYC), summing to 9 s.", "HSE06+SOC single point with band energies, 4 runs (18 atoms, 10 k-points, light settings): from 3.5 min (bands at 12 k-points) to 6.4 min (bands at 9 k-points) on 32 vCPUs (Intel Xeon), summing to 18 min.", "BoltzTraP2, band interpolation and Boltzmann transport (18 atoms, 54 bands, 685 irreducible k-points): 45 s on 4 vCPUs (AMD EPYC).", "BoltzTraP2, band interpolation and search for valleys (18 atoms, 54 bands, 685 irreducible k-points): 19 s on 4 vCPUs (AMD EPYC).", "Together these used 16 vCPU-hours."]}}